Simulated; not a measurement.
{"formula": "LaRh12B6", "space_group": "R-3m", "property": "orbital make-up of the electronic states", "method": {"name": "r²SCAN, with Löwdin's projections of the states", "program": "our DFT code", "known_error": "In our tests on 61 crystals, our DFT code and VASP agreed within 0.05 eV on a centre and 1 point on a share nine times in ten, but another choice of orbitals often changes a share by 10 to 60% of itself, and typically moves a centre by 0.1 eV, or by 0.3 for an early metal's d and 0.7 for a metal's p."}, "notes": ["Our DFT code projects the states on free atoms' orbitals, made orthogonal by Löwdin's method, and our own script averages over energy, so counts and shares are approximate.", "A shell's centre is the mean energy of the middle 80% of its filled states, over all its element's atoms, and its marks are the means around their 10% and 90% points. Its count includes its share of the bonds, so a formally empty shell has one too.", "Energies are from the Fermi level, and states are counted down to −12 eV, or −17 for La 5d and B 2p. A shell may have gaps between its marks, so its centre is a mean and needn't be a level. Weight in a distant band can pull a mark far out, and the centre too.", "Densities of states are of both spins, and are converged to about 5%, except beside narrow peaks and in dips. Those at the Fermi level are averaged over about 0.1 eV, so beside a steep edge they take in its tail.", "The rest of the states lies in shells that aren't named, such as most elements' outer s, or in no orbital, as between the atoms. Most metals' empty p shells aren't projected on, so their neighbours' counts and shares take in part of that weight.", "The d shell of La is wide enough to take in part of the neighbours' states, so its weight in the filled states and at the Fermi level can be too high.", "The f shell of La is empty in the free atom, so its count is mixed in from other states, and its weight in the filled states and at the Fermi level depends much on the projection."], "values": {"filled_shells": {"La 5d": {"electrons_per_atom": 1.8, "centre_eV": -2.74, "lower_mark_eV": -6.5, "upper_mark_eV": -0.5}, "La 4f": {"electrons_per_atom": 0.2, "centre_eV": -1.66, "lower_mark_eV": -4.8, "upper_mark_eV": -0.2}, "Rh 4d": {"electrons_per_atom": 8.1, "centre_eV": -3.16, "lower_mark_eV": -6.0, "upper_mark_eV": -0.8}, "B 2p": {"electrons_per_atom": 2.4, "centre_eV": -4.46, "lower_mark_eV": -6.5, "upper_mark_eV": -1.5}}, "states_at_the_fermi_level_per_eV_per_atom": 0.74, "mean_states_per_eV_per_atom_in_ranges_from_the_fermi_level": {"−1.5 to 0 eV": 0.86, "−0.3 to 0 eV": 0.88, "0 to 0.3 eV": 0.67, "0 to 1.5 eV": 0.46}, "shares_at_the_fermi_level_percent": {"Rh 4d": 83, "B 2p": 6, "La 5d": 2, "La 4f": 1, "the rest": 8}, "states_at_the_fermi_level_per_eV_per_atom_of_its_element": {"La 5d": 0.33, "La 4f": 0.075, "Rh 4d": 0.97, "B 2p": 0.14}}, "structure": {"cell": {"a": 10.188, "c": 8.002}, "sites": [["La", "3a", 0, 0, 0], ["Rh", "18g", 0.3658, 0, 0.5], ["Rh", "18h", 0.0883, 0.9117, 0.3633], ["B", "18h", 0.1446, 0.8554, 0.6241]], "relaxed_in": "r²SCAN", "starting_structure": "a calculated one from the Alexandria database"}, "ground_state": {"method": "r²SCAN", "program": "our DFT code", "energy_above_hull_meV_per_atom": 19, "magnetic_order": "none"}, "notes_on_the_results": {"notes": ["Within 1.5 eV of the Fermi level the density of states, per eV and atom and averaged over about 0.1 eV, is highest (1.26) at −1.40 eV. Within 1.5 eV of the Fermi level it is lowest (0.33) at +0.95 eV."]}, "run_times": {"this_property": ["Our DFT code, r²SCAN single point with density of states (19 atoms, 6×6×6 k-mesh, 11×11×11 k-mesh for the density of states): 54 s on 16 vCPUs (Intel Xeon)."]}}